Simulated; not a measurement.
{"formula": "KSeH", "space_group": "P2_1/m", "property": "band gap", "method": {"name": "HSE06, without phonons or spin–orbit coupling, but for the values that name the coupling", "program": "dft", "known_error": "In our tests on 150 semiconductors to which it gave 1 to 4 eV, HSE06 missed the measured gap by 0.3 eV on average, and was up to about 1 eV too narrow in ionic ones."}, "notes": ["The change that spin–orbit coupling makes to the gap is from HSE06 made self-consistent with it.", "In our tests on 16 gaps under 4 eV, HSE06 with the coupling was 0.2 eV narrower than measured on average, and it can be 1 eV narrower in an ionic crystal."], "values": {"band_gap_eV": 3.8, "gap_type": "direct", "valence_top_at": "Γ", "conduction_bottom_at": "Γ", "least_direct_gap_eV": 3.8, "band_gap_with_spin_orbit_eV": 3.68, "least_direct_gap_with_spin_orbit_eV": 3.68}, "structure": {"cell": {"a": 4.403, "b": 5.125, "c": 6.754, "beta": 101.78}, "sites": [["K", "2e", 0.2497, 0.25, 0.2558], ["H", "2e", 0.5448, 0.25, 0.8931], ["Se", "2e", 0.2437, 0.25, 0.7502]], "relaxed_in": "r²SCAN+rVV10", "starting_structure": "a calculated one from the Alexandria database"}, "ground_state": {"method": "r²SCAN+rVV10", "program": "dft", "energy_above_hull_meV_per_atom": 0, "band_gap_eV": 3.26, "magnetic_order": "none"}, "run_times": {"this_property": ["HSE06 single point with band energies (6 atoms, 36 k-points, bands at 6 k-points): 15 s on 16 vCPUs (Intel Xeon).", "r²SCAN+SOC single point with band energies (6 atoms, 40 k-points, with a search for the band edges over many further k-points): 6 s on 16 vCPUs (Intel Xeon).", "HSE06+SOC single point (6 atoms, 36 k-points): 48 s on 16 vCPUs (Intel Xeon).", "r²SCAN single point, 2 runs (6 atoms): 5 s (60 k-points) and 12 s (270 k-points) on 4 vCPUs (Intel Xeon).", "r²SCAN single point with band energies, 2 runs (6 atoms, 60 k-points): 5 s (bands at 5 k-points) and 15 s (bands at 144 k-points) on 4 vCPUs (Intel Xeon).", "Together these used 21 vCPU-minutes."]}}